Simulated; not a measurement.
{"molecule": "SnMe4", "what": "How tetramethyltin ionises, takes up an electron and breaks into ions, in the gas", "formula": "C4H12Sn", "ligands": {"Me": "methyl"}, "about": "Each species is calculated as one molecule in vacuum, in its lowest form found. Molecules are chosen to fill series, and some have never been made.", "series": ["The ions of MMe4, in the gas", "The ions of SnMe3X, in the gas", "The ions of SnX4, in the gas", "The ions of SnH₄₋ₙMeₙ, in the gas", "The ions of SnMeₙ, in the gas", "The ions of SnMe₄₋ₙEtₙ, in the gas", "The ions of SnMe₄₋ₙ(vinyl)ₙ, in the gas", "The ions of SnMe₄₋ₙ(SiH3)ₙ, in the gas", "The ions of SnMe₄₋ₙFₙ, in the gas", "The ions of SnMe₄₋ₙClₙ, in the gas", "The ions of SnMe₄₋ₙBrₙ, in the gas", "The ions of SnMe₄₋ₙIₙ, in the gas", "The ions of SnMe₄₋ₙ(NCO)ₙ, in the gas", "The ions of SnMe₄₋ₙ(NH2)ₙ, in the gas", "The ions of SnMe₄₋ₙ(NHMe)ₙ, in the gas", "The ions of SnMe₄₋ₙ(NMe2)ₙ, in the gas", "The ions of SnMe₄₋ₙ(OH)ₙ, in the gas", "The ions of SnMe₄₋ₙ(OMe)ₙ, in the gas", "The ions of SnMe₄₋ₙ(SMe)ₙ, in the gas", "Ions by the loss of Me from MMe4, in the gas", "Ions by the loss of Me from SnMe3X, in the gas", "Ions by the loss of X from SnMe3X, in the gas", "Ions by the loss of X from SnX4, in the gas", "Ions by the loss of Me from SnH₄₋ₙMeₙ, in the gas", "Ions by the loss of Me from SnMeₙ, in the gas", "Ions by the loss of Me from SnMe₄₋ₙFₙ, in the gas", "Ions by the loss of Me from SnMe₄₋ₙClₙ, in the gas", "Ions by the loss of Me from SnMe₄₋ₙBrₙ, in the gas", "Ions by the loss of Me from SnMe₄₋ₙIₙ, in the gas", "Ions by the loss of Me from SnMe₄₋ₙ(NH2)ₙ, in the gas", "Ions by the loss of Me from SnMe₄₋ₙ(NMe2)ₙ, in the gas", "Ions by the loss of Me from SnMe₄₋ₙ(OH)ₙ, in the gas", "Ions by the loss of Me from SnMe₄₋ₙ(OMe)ₙ, in the gas"], "method": {"program": "PySCF 2.15.1, with density fitting. Our own code converges most of its orbitals, by direct minimisation, moves the atoms, and does some of its sums in a faster order.", "structures": "Relaxed in ωB97X-D3(BJ) and def2-TZVP (def2-SVP on C and H past 12 atoms), with core potentials beyond Kr, and with diffuse s and p functions for an anion. Differences of its forces gave the harmonic vibrations. Hirshfeld's charges and spins rest on spherical, spin-restricted Hartree–Fock atoms in their ground configurations, with fractional fillings.", "search": "A neutral's shapes, conformers and spins were searched with the learned potential OrbMol-v2, and then with DFT. Each ion was relaxed in its likely spins, first in def2-SVP, from the neutral's structure, from forms that the potential proposed and, with up to 8 atoms, from stretched and bent ones. It's the lowest form that any start reached, even if its bonds changed. Other isomers weren't searched for, and may lie lower.", "energies": "Differences of single points on those structures, with all electrons and scalar relativity (X2C), in x2c-TZVPPall with diffuse s, p and d functions (on H, x2c-TZVPall with a diffuse s). Each electronic state is the lowest found in ωB97X-D3(BJ), and the other methods start from it. Open shells are unrestricted, and so is a singlet where that was found to lower it. The main method is ωB97M-V, whose VV10 term is added after convergence, and B2GP-PLYP is a double hybrid. Each species has the spin that is lowest in ωB97M-V, unless all three other functionals put another lower. PBE0, and r²SCAN more so, tend to spread a hole or an extra electron too widely, which makes such ions too stable. An anion counts only if it holds its electron, in ωB97M-V and at its own structure, since the energy of one that doesn't depends on the basis.", "CCSD(T)": "On BHandHLYP's determinant of the same state, in x2c-QZVPPall with diffuse s to f functions (on H, x2c-TZVPPall with diffuse s and p). The empty orbitals are cut to the natural ones with fillings over about 10⁻⁴, and MP2 adds the rest. The valence is correlated, with the outer core of groups 1 to 12 and the filled d shell of groups 13 and 14. It isn't extrapolated to a complete basis.", "shared_terms": "Every method's value includes the same spin–orbit shift, from two-component X2C with Boettger's screening, in a split-valence basis, with 30% exact and 70% non-collinear Slater exchange, whose spin part is scaled where a transition metal's spin would otherwise change. In tests that scaling itself lowered a state by up to 0.14 eV (2% of an ionisation energy), and which states had it isn't recorded. The shift can also miss much of a degenerate level's lowering, which matters most in small radicals of heavy metals. Adiabatic values and thresholds are for 0 K, with the same unscaled zero-point energies. Vertical ones have none. An affinity is positive where the anion lies below the neutral.", "neutrals_whose_search_was_refined_in_PBE0-D3(BJ)_in_dft": ["SnMe4", "SnMe3", "CH3"]}, "checks_against_measurements": ["On 58 measured vertical ionisation energies of main-group molecules (all closed-shell, and mostly halides, hydrides and organics), ωB97M-V is off by a mean of 0.14 eV (1.3%), which passes the limit of 3% that was set beforehand, as do its trends. It had no case like this one, so this counts as unchecked.", "On 34 measured adiabatic ionisation energies of main-group molecules (mostly small hydrides, halides and alkyls, and none of Ga, In, Sn or Zn), ωB97M-V is off by a mean of 0.16 eV (1.6%), which passes the limit of 3% that was set beforehand, as do its trends. It had no case like this one, so this counts as unchecked.", "On 16 measured thresholds of dissociative ionisation (of halomethanes, three hydrides and three carbonyls), ωB97M-V is off by a mean of 0.25 eV (2.1%), which passes the limit of 3% that was set beforehand, as do its trends. It had no case like this one, so this counts as unchecked.", "Vertical affinities and the other thresholds have no check of their own."], "check_of_the_search": "120 of these molecules, of up to 25 atoms, were drawn at random and calculated again from other starts, with twice the search. Of 63 main-group ones, 59 kept their ionisation energies and adiabatic affinity within 0.05 eV (about 0.5% of an ionisation energy), and in 1 a value changed by over 0.2 eV or only one search found the ion. Of 57 with a transition metal, 54 kept their ionisation energies and adiabatic affinity within 0.05 eV (about 0.5% of an ionisation energy), and in none a value changed by over 0.2 eV or only one search found the ion.", "check_in_a_second_code": "Psi4 1.11 repeated ωB97M-V's single points for 56 small molecules drawn at random, from its own first guess and with no search for the electronic state. Of 99 adiabatic ionisation energies and affinities, 88 agree within 0.02 eV (about 0.2% of an ionisation energy, or 1% of an affinity), and 9 differ by over 0.1 eV. In 8 of those Psi4's total energies are the higher, as they would be if it stopped in a higher state. The median difference is 0.3 meV. ", "ionisation": {"vertical_ionisation_energy": {"eV": {"ωB97M-V": 9.66, "PBE0-D3(BJ)": 9.36, "r²SCAN-D4": 9.16, "B2GP-PLYP-D3(BJ)": 9.57, "CCSD(T)": 9.71}, "agreement": "They agree on its sign, and span 0.55 eV (6% of ωB97M-V's).", "of_which_eV": {"spin–orbit": -0.08}}, "adiabatic_ionisation_energy": {"eV": {"ωB97M-V": 8.62, "PBE0-D3(BJ)": 8.49, "r²SCAN-D4": 8.38, "B2GP-PLYP-D3(BJ)": 8.56, "CCSD(T)": 8.7}, "agreement": "They agree on its sign, and span 0.32 eV (4% of ωB97M-V's).", "of_which_eV": {"zero-point": -0.06, "spin–orbit": 0.0}}, "the_ion's_relaxation_from_the_neutral's_structure_in_ωB97M-V_eV": -1.05, "the_orbital_that_is_emptied_in_ωB97M-V": {"percent_on": {"C 2p": 69, "Sn 5p": 18, "H 1s": 8}, "rms_radius_Å": 1.9, "without_that_electron_it_is_a": "doublet"}}, "attachment": {"notes": ["At the neutral's structure, SnMe4⁻ isn't bound in these calculations, so no vertical affinity is given.", "No form of SnMe4⁻ was found that holds its electron and lies less than 1 eV above SnMe4, in ωB97X-D3(BJ) and without zero-point energy."]}, "breaking": {"a_threshold_is": "The least energy that an electron has to bring, for two parts at rest in their lowest forms. An ion can appear later than that, since no barrier or rate of breaking is calculated, and attachment happens only at the molecule's resonances, which aren't calculated either. A negative threshold means that the step gives out energy. To break a bond into neutrals or an ion pair, an electron usually has to excite the molecule first, which can take several eV more than the energy given. Only the breaks that are listed were calculated, and another, such as one within a ligand or the loss of H2 or HX, may need less.", "breaks": [{"parts": [{"species": "SnMe3", "name": "trimethyltin", "spins": {"SnMe3": "doublet", "SnMe3⁺": "singlet", "SnMe3⁻": "singlet"}, "in_ωB97M-V_eV": {"adiabatic ionisation energy": 6.3, "adiabatic electron affinity": 1.56}}, {"species": "CH3", "name": "methyl radical", "spins": {"CH3": "doublet", "CH3⁺": "singlet", "CH3⁻": "singlet"}, "in_ωB97M-V_eV": {"adiabatic ionisation energy": 9.74, "adiabatic electron affinity": 0.05}}], "thresholds": [{"bond dissociation energy at 0 K": "SnMe4 → SnMe3 + CH3", "eV": {"ωB97M-V": 3.0, "PBE0-D3(BJ)": 2.9, "r²SCAN-D4": 2.7, "B2GP-PLYP-D3(BJ)": 2.93, "CCSD(T)": 3.01}, "agreement": "They agree on its sign, and span 0.31 eV (10% of ωB97M-V's).", "of_which_eV": {"zero-point": -0.19, "spin–orbit": 0.0}}, {"dissociative ionisation": "e⁻ + SnMe4 → SnMe3⁺ + CH3 + 2 e⁻", "eV": {"ωB97M-V": 9.3, "PBE0-D3(BJ)": 9.19, "r²SCAN-D4": 9.1, "B2GP-PLYP-D3(BJ)": 9.22, "CCSD(T)": 9.38}, "agreement": "They agree on its sign, and span 0.28 eV (3% of ωB97M-V's).", "of_which_eV": {"zero-point": -0.17, "spin–orbit": 0.0}, "dissociation_energy_of_SnMe4⁺_into_these_in_ωB97M-V_eV": 0.68}, {"dissociative ionisation": "e⁻ + SnMe4 → SnMe3 + CH3⁺ + 2 e⁻", "eV": {"ωB97M-V": 12.73, "PBE0-D3(BJ)": 12.89, "r²SCAN-D4": 12.85, "B2GP-PLYP-D3(BJ)": 12.7, "CCSD(T)": 12.82}, "agreement": "They agree on its sign, and span 0.19 eV (1% of ωB97M-V's).", "of_which_eV": {"zero-point": -0.15, "spin–orbit": 0.0}, "dissociation_energy_of_SnMe4⁺_into_these_in_ωB97M-V_eV": 4.11}, {"dissociative attachment": "e⁻ + SnMe4 → SnMe3⁻ + CH3", "eV": {"ωB97M-V": 1.44, "PBE0-D3(BJ)": 1.42, "r²SCAN-D4": 1.19, "B2GP-PLYP-D3(BJ)": 1.37, "CCSD(T)": 1.39}, "agreement": "They agree on its sign, and span 0.25 eV (17% of ωB97M-V's).", "of_which_eV": {"zero-point": -0.27, "spin–orbit": 0.0}}, {"dissociative attachment": "e⁻ + SnMe4 → SnMe3 + CH3⁻", "eV": {"ωB97M-V": 2.95, "PBE0-D3(BJ)": 2.97, "r²SCAN-D4": 2.83, "B2GP-PLYP-D3(BJ)": 2.98, "CCSD(T)": 2.96}, "agreement": "They agree on its sign, and span 0.15 eV (5% of ωB97M-V's).", "of_which_eV": {"zero-point": -0.22, "spin–orbit": 0.0}}, {"ion pair": "e⁻ + SnMe4 → SnMe3⁺ + CH3⁻ + e⁻", "eV": {"ωB97M-V": 9.25, "PBE0-D3(BJ)": 9.26, "r²SCAN-D4": 9.23, "B2GP-PLYP-D3(BJ)": 9.27, "CCSD(T)": 9.32}, "agreement": "They agree on its sign, and span 0.09 eV (1% of ωB97M-V's).", "of_which_eV": {"zero-point": -0.2, "spin–orbit": 0.0}}]}], "notes": ["In ωB97M-V the lowest dissociative ionisation here is e⁻ + SnMe4 → SnMe3⁺ + CH3 + 2 e⁻, at 9.30 eV. It's the lowest in the other methods too.", "In ωB97M-V the lowest dissociative attachment here is e⁻ + SnMe4 → SnMe3⁻ + CH3, at 1.44 eV. It's the lowest in the other methods too."]}, "structures": [{"species": "SnMe4", "spin": "singlet", "in_ωB97X-D3(BJ)": {"parts": [{"part": "Sn", "count": 1, "Hirshfeld_charge_e": 0.52}, {"part": "Me", "count": 4, "distances_Å": {"Sn–C": 2.137}, "Hirshfeld_charge_e": -0.13}], "angles_degrees": {"C–Sn–C": [109, 110]}, "zero_point_energy_eV": 3.931, "atoms_Å": "Sn 0.000 0.000 0.000; C -1.840 -1.074 0.163; H -1.731 -1.932 0.844; H -2.156 -1.453 -0.821; H -2.636 -0.422 0.554; C 0.581 0.714 1.928; H -0.188 1.385 2.341; H 1.528 1.271 1.867; H 0.719 -0.124 2.628; C 1.516 -1.296 -0.765; H 1.666 -2.157 -0.096; H 1.236 -1.677 -1.759; H 2.474 -0.761 -0.859; C -0.256 1.657 -1.325; H 0.681 2.225 -1.422; H -0.555 1.310 -2.326; H -1.035 2.338 -0.949"}}, {"species": "SnMe4⁺", "spin": "doublet", "⟨S²⟩_in_ωB97M-V": 0.75, "starts_relaxed": {"by the learned potential": 18, "by DFT": 2}, "in_ωB97X-D3(BJ)": {"parts": [{"part": "Sn", "count": 1, "Hirshfeld_charge_e": 0.68, "Hirshfeld_spin": 0.16}, {"part": "Me", "count": 3, "distances_Å": {"Sn–C": 2.104}, "Hirshfeld_charge_e": 0.01, "Hirshfeld_spin": 0.03}, {"part": "Me", "count": 1, "distances_Å": {"Sn–C": 2.533}, "Hirshfeld_charge_e": 0.28, "Hirshfeld_spin": 0.75}], "angles_degrees": {"C–Sn–C": [96, 119]}, "zero_point_energy_eV": 3.868, "atoms_Å": "Sn 0.000 0.000 0.000; C -0.535 2.024 0.205; H -1.617 2.157 0.067; H 0.017 2.645 -0.514; H -0.270 2.349 1.224; C -1.280 -1.475 0.782; H -1.064 -2.454 0.332; H -2.332 -1.206 0.615; H -1.105 -1.542 1.868; C 2.012 -0.490 -0.372; H 2.096 -1.506 -0.782; H 2.467 0.234 -1.061; H 2.558 -0.453 0.585; C -0.773 -0.233 -2.401; H -1.824 0.026 -2.235; H -0.111 0.526 -2.834; H -0.510 -1.289 -2.531"}}], "run_times": ["ωB97X-D3(BJ) relaxations of a neutral species, with its vibrations, and its single points in four functionals and with spin–orbit coupling, and its ions at that structure, its Hartree–Fock orbitals and its dipole in small fields, in PySCF (17 atoms): 621 s on 8 vCPUs (AMD EPYC).", "CCSD(T) in a quadruple-zeta basis, in PySCF, 9 runs (13 to 17 atoms): 121 to 2,425 s each on 16 vCPUs (AMD EPYC).", "search over the ions' shapes, conformers and spins, with the learned potential OrbMol-v2, 3 runs (4 to 17 atoms): 24 to 47 s each on 4 vCPUs (AMD EPYC).", "ωB97X-D3(BJ) relaxations of a cation, with its vibrations, and its single points in four functionals and with spin–orbit coupling, in PySCF (17 atoms): 528 s on 8 vCPUs (AMD EPYC).", "ωB97X-D3(BJ) relaxations of an anion, in PySCF (17 atoms): 239 s on 8 vCPUs (AMD EPYC).", "ωB97X-D3(BJ) relaxations of a neutral species, with its vibrations, and its single points in four functionals and with spin–orbit coupling, and its ions at that structure, its Hartree–Fock orbitals and its dipole in small fields, in PySCF, 2 runs (4 to 13 atoms): 35 to 539 s each on 4 vCPUs (AMD EPYC).", "ωB97X-D3(BJ) relaxations of a cation, with its vibrations, and its single points in four functionals and with spin–orbit coupling, in PySCF, 2 runs (4 to 13 atoms): 17 to 286 s each on 4 vCPUs (AMD EPYC).", "ωB97X-D3(BJ) relaxations of an anion, with its vibrations, and its single points in four functionals and with spin–orbit coupling, in PySCF, 2 runs (4 to 13 atoms): 29 to 330 s each on 4 vCPUs (AMD EPYC).", "CCSD(T) in a quadruple-zeta basis, in PySCF, 3 runs (4 atoms): 9 to 14 s each on 4 vCPUs (AMD EPYC)."]}